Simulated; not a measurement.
{"formula": "NdEr3S6", "space_group": "P2_1/m", "property": "point defect", "of": {"defect": "Zr on Er's site", "site": ["Er", "2e", 0.6801, 0.25, 0.0019]}, "method": {"name": "HSE06 supercell at one k-point, with the atoms held where r²SCAN left them after a search in PBEsol, and corrected for its size", "program": "VASP 6.6.1, with our DFT code for the band gap and the permittivities, and pydefect 0.10.1 for the correction"}, "notes": ["Charges from +1 to −1 were calculated, in a supercell of 60 atoms whose images lie 11.0 Å apart. There, at one mean-value k-point, away from Γ, VASP relaxed twelve defect structures with PBEsol, and then, with r²SCAN, the best at each charge that the defect held. A relaxation stops, often at its first step in the second functional, once it is predicted to gain under 4 meV more in the first or 8 meV in the second, and that gain is counted. One that runs out of steps may have up to 50 meV left. The size correction (after Kumagai and Oba) uses a static permittivity of 14.3 to 16.9 by axis. Of three sites it is on the one that is lowest at a charge of +1, by 0.01 and 0.12 eV in PBEsol. Its other charges were started only there, and on another site its levels may differ.", "Only the nearest neighbours are listed, so longer bonds may be left out.", "A shallow level's depth isn't the hybrid's own, since the model takes its mass and permittivity from the study in r²SCAN.", "The remaining notes are on the crystal's structure and ground state.", "Nd and Er are calculated as trivalent, with their 4f electrons held in the core, so those moments and levels are left out. Their PAW files are pslibrary's, regenerated with an added f projector that was set by agreement with VASP.", "The gap in r²SCAN is typically 20 to 30% too narrow, by our tests."], "caution": "Some of these results are doubtful; see the notes after them.", "structure": {"cell": {"a": 10.992, "b": 3.952, "c": 11.262, "beta": 108.85}, "sites": [["Nd", "2e", 0.0492, 0.25, 0.1952], ["Er", "2e", 0.1614, 0.25, 0.5868], ["Er", "2e", 0.4412, 0.25, 0.3328], ["Er", "2e", 0.6801, 0.25, 0.0019], ["S", "2e", 0.1186, 0.25, 0.9635], ["S", "2e", 0.3944, 0.25, 0.5584], ["S", "2e", 0.4777, 0.25, 0.1117], ["S", "2e", 0.7343, 0.25, 0.7719], ["S", "2e", 0.8027, 0.25, 0.2513], ["S", "2e", 0.9182, 0.25, 0.5932]], "relaxed_in": "r²SCAN", "starting_structure": "a calculated one from the Materials Project"}, "values": {"host_band_gap_eV": 1.8, "stable_charges": [1, 0], "further_charges_may_be_stable": true, "transition_levels": [{"charges": "+1/0", "above_valence_band_eV": 1.76, "below_conduction_band_eV": 0.04, "kind": "shallow donor"}]}, "ground_state": {"method": "r²SCAN", "program": "our DFT code", "energy_above_hull_meV_per_atom": 0, "magnetic_order_without_4f_moments": "none"}, "notes_on_the_results": {"notes": ["VASP then ran HSE06 on two of the defect's structures and on the perfect cell, with the atoms held. Those are the states that were stable in r²SCAN or might become so, with any other spin that lay lowest in PBEsol but that neither of the two could hold, and the hybrid hasn't tested any other charge. The valence-band top is the perfect cell's highest level, moved by r²SCAN's step from its k-point to the true top, and the gap of 1.8 eV is HSE06's by our DFT code. The 4f electrons of Nd and Er are held in the core, so any band edge, level or trapping that they would bring is left out.", "As the Fermi level rises through the gap, the defect's charge goes from +1 to 0. (+1/0) is shallow: no deeper state of its electron was found, and a hydrogen-like model with a calculated band mass of 0.69 free-electron masses binds it by roughly 0.039 eV. No negative state was found to be stable in the gap.", "Counting from the valence-band top, the study from r²SCAN's energies, in the same gap, has (+1/0) shallow, about 0.039 eV from the conduction-band bottom by a hydrogen-like model.", "At a charge of +1, it has 7 S at 2.54 to 2.81 Å, where Er had 7 S at 2.67 to 2.90 Å.", "In HSE06 some of the charge is in a band at a charge of 0, so that state is left out.", "Where Zr has a partly filled d or f shell, its levels are less sure, since its structures and spins come from semilocal functionals, and a hybrid too can misplace such a shell. At a charge of −1 the extra electrons spread widely from each of the search's usual starting structures that settled in PBEsol, whose conduction band lies too low. So four distorted starting structures were relaxed again at a k-point where that band lies 0.64 eV higher. None gave a settled structure with those electrons localised in the gap. A DX centre isn't ruled out.", "These further numbers aren't settled. A state at a charge of 0 isn't counted, since some of the charge is in a band. If it is counted, then by HSE06's own states, at +1 and 0, (+1/0) lies 0.01 eV inside the conduction band. The energy of so spread an electron depends on the cell. At its one k-point, the perfect crystal's lowest empty level lies 0.27 eV above the conduction-band bottom, and the electron gains up to 0.09 eV by exchange with itself."], "on_the_method": {"known_error": "Twenty donors' levels were 0.13 eV from measured ones on average, but the eight deeper than 0.1 eV were 0.3 off and the worst 1.2."}}, "run_times": {"this_property": ["Our DFT code, r²SCAN single point (20 atoms, 24 k-points): 19 s on 4 vCPUs (Intel Xeon).", "Our DFT code, HSE06 single point (20 atoms, 48 k-points): 1.9 min on 32 vCPUs (AMD EPYC).", "Our DFT code, r²SCAN single point with band energies (20 atoms, 48 k-points, bands at 4 k-points): 24 s on 4 vCPUs (Intel Xeon).", "Our DFT code, r²SCAN DFPT Γ-point phonons, permittivity and Born charges with their ground state (20 atoms, 48 k-points, 336-point k-mesh for the field's response in a reduced basis): 34 min on 16 vCPUs (Intel Xeon).", "pydefect, finite-size charge corrections, 12 runs: 2 to 4 s each on 4 vCPUs (AMD EPYC), summing to 30 s.", "Its runs, timed or not, include those on the perfect crystal, and the semilocal search for the defect's structures."]}}